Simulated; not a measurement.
{"formula": "YWN3", "space_group": "Pm", "property": "lattice thermal conductivity", "of": {"temperature_K": 300}, "method": {"name": "the phonons' Boltzmann equation with three-phonon, four-phonon and isotope scattering, and wave-like tunnelling between branches, on forces from r²SCAN", "program": "The DFT code, phono3py 4.13 and FourPhonon 1.3, with our own scripts for the force constants", "known_error": "In our test of r²SCAN near 300 K on 44 crystals that are bonded in three dimensions, it lay typically 13% above single crystals' measured values and 50% above polycrystals', and one in ten was off by a factor of 2."}, "notes": ["The conductivity is a mean over directions, for the perfect lattice as it is at 0 K, whether or not that survives to this temperature.", "The force constants were fitted to the forces in 238 randomly displaced supercells, with Born charges found by perturbation theory with r²SCAN.", "The strongest bonds set the cubic forces' share, which says little of a loosely held atom.", "The carriers' medians are weighted by the heat that each mode carries, and that of the free path needn't be the product of the other two. These medians follow whichever modes still carry the heat, so more scattering can raise them.", "Branches are counted from the lowest at each wavevector.", "The phonons' mesh has 2,805 wavevectors, and a listed mode's share of the heat is that of all its equivalent wavevectors together. The modes nearest Γ also stand for the longer waves that the mesh misses, so their shares, and those of the lowest frequencies, depend on the mesh.", "Tunnelling between branches is in the conductivity, and is left out of the shares of the heat and of the medians.", "The grains' walls are taken to scatter every phonon. The values by axis within one grain include tunnelling.", "The crystal is taken as perfectly ordered, and any mixing of its elements on one kind of site, as in a solid solution, would usually lower the conductivity, and greatly if their masses differ widely.", "Wavevectors q are in the reciprocal axes of the conventional cell.", "The values leave out spin–orbit coupling.", "The remaining notes are on the crystal's structure and ground state.", "The gap in r²SCAN is typically 20 to 30% too narrow, by our tests."], "caution": "Some of these results are doubtful; see the notes after them.", "values": {"conductivity_W_per_m_K": 18, "conductivity_by_axis_W_per_m_K": {"a": 14, "b": 25, "c": 15}, "principal_conductivities_W_per_m_K": [13, 15, 25], "isotopically_pure_conductivity_W_per_m_K": 18, "conductivity_in_100_nm_grains_W_per_m_K": 9.8, "conductivity_by_axis_within_one_100_nm_grain_W_per_m_K": {"a": 9.1, "b": 13, "c": 7.7}, "frequency_below_which_heat_is_carried_in_100_nm_grains_cm-1": {"50%": 97, "90%": 251}, "percent_of_heat_by_the_lowest_three_branches_in_100_nm_grains": 80, "lattice_thermal_diffusivity_mm2_per_s": 8.9, "isochoric_heat_capacity_MJ_per_m3_K": 1.99, "heat_carriers": {"median_free_path_nm": 66, "median_speed_km_per_s": 3.2, "median_lifetime_ps": 18, "percent_of_heat_capacity_that_carries_half_the_heat": 1.9}, "frequency_below_which_heat_is_carried_cm-1": {"50%": 71, "90%": 172}, "percent_of_heat_by_frequency_cm-1": {"0 to 50": 36, "50 to 100": 34, "100 to 150": 18, "150 to 200": 5, "200 to 250": 2, "250 to 300": 1, "over 300": 5}, "percent_of_heat_by_branch": {"1": 26, "2": 40, "3": 22, "4": 3, "5": 2, "6": 1, "7 to 15": 6}, "modes_that_carry_the_most_heat": [{"branch": 2, "at": "q = (0, 1/17, 0)", "equivalent_wavevectors": 2, "frequency_cm-1": 21, "speed_km_per_s": 3.9, "lifetime_ps": 380, "percent_of_heat": 2.3}, {"branch": 1, "at": "q = (0, 1/17, 1/11)", "equivalent_wavevectors": 4, "frequency_cm-1": 20, "speed_km_per_s": 3.6, "lifetime_ps": 220, "percent_of_heat": 2.0}, {"branch": 2, "at": "q = (0, 1/17, 1/11)", "equivalent_wavevectors": 4, "frequency_cm-1": 27, "speed_km_per_s": 3.2, "lifetime_ps": 260, "percent_of_heat": 1.9}, {"branch": 2, "at": "q = (1/15, 0, −1/15)", "equivalent_wavevectors": 2, "frequency_cm-1": 22, "speed_km_per_s": 3.7, "lifetime_ps": 280, "percent_of_heat": 1.6}, {"branch": 2, "at": "q = (1/15, 0, 4/165)", "equivalent_wavevectors": 2, "frequency_cm-1": 23, "speed_km_per_s": 3.4, "lifetime_ps": 310, "percent_of_heat": 1.6}, {"branch": 3, "at": "q = (0, 1/17, 0)", "equivalent_wavevectors": 2, "frequency_cm-1": 34, "speed_km_per_s": 6.1, "lifetime_ps": 100, "percent_of_heat": 1.5}, {"branch": 1, "at": "q = (0, 1/17, 0)", "equivalent_wavevectors": 2, "frequency_cm-1": 16, "speed_km_per_s": 3.3, "lifetime_ps": 340, "percent_of_heat": 1.5}, {"branch": 3, "at": "q = (0, 0, 1/11)", "equivalent_wavevectors": 2, "frequency_cm-1": 36, "speed_km_per_s": 6.0, "lifetime_ps": 90, "percent_of_heat": 1.4}], "heat_capacity_weighted_anharmonic_linewidth_percent_of_frequency": 1.2, "cubic_forces_at_classical_thermal_displacements_percent_of_harmonic": 13, "four_phonon_percent_of_heat_carrying_phonons_scattering": 4, "tunnelling_percent_of_conductivity": 1}, "structure": {"cell": {"a": 4.05, "b": 3.618, "c": 5.605, "beta": 111.84}, "sites": [["Y", "1a", 0, 0, 0], ["W", "1b", 0.272, 0.5, 0.6306], ["N", "1a", 0.3996, 0, 0.7932], ["N", "1b", 0.1128, 0.5, 0.2879], ["N", "1b", 0.8561, 0.5, 0.7048]], "relaxed_in": "r²SCAN", "starting_structure": "a calculated one from the Alexandria database"}, "ground_state": {"method": "r²SCAN", "program": "dft", "energy_above_hull_meV_per_atom": 81, "magnetic_order": "none"}, "notes_on_the_results": {"notes": ["The direction of the lowest principal value lies 32° from the normal to b and c.", "The conductivity would be 4% higher without four-phonon scattering, and 4% lower in the relaxation-time approximation.", "Our own correction for the longest sound waves, which phono3py's mesh samples poorly, gives 9% of the conductivity.", "By the fitted force constants, the lowest optical mode at Γ is 164 cm⁻¹, moving the atoms mostly along a, with 63% of its kinetic energy on Y and 31% on W; and the lowest mode of the waves that double the cell, at q = (0, 0, 1/2), is 25 cm⁻¹, moving the atoms mostly along a, with 63% of its kinetic energy on W, 25% on Y and 12% on N. Under 40 cm⁻¹ the fit can be off by tens of cm⁻¹, and can hide a weak instability. A mode can be low because its atoms are heavy, so these shares needn't show which atom is held most loosely.", "A separate calculation of its harmonic spectrum, by frozen waves, found no imaginary mode at its own wavevectors.", "The remaining notes are on the crystal's structure and ground state.", "The crystal lies 81 meV per atom above another structure of this formula, one from our own calculations in space group Pnma."]}, "run_times": {"this_property": ["Drawing of randomly displaced supercells: 1 s on 4 vCPUs (Intel Xeon).", "r²SCAN single point, 238 runs: from 11 s (20 atoms, 20 k-points) to 50 s (30 atoms, 20 k-points) on 4 vCPUs (Intel Xeon), summing to 81 min.", "r²SCAN single point, 4 runs (30 atoms, 36 k-points): 10 to 20 s each on 16 vCPUs, summing to 60 s.", "r²SCAN DFPT permittivity and Born charges with their ground state (5 atoms, 294 k-points, further k-points of its own for the field's response): 28 s on 16 vCPUs (Intel Xeon).", "phono3py and FourPhonon, phonon Boltzmann transport with three-phonon scattering and randomly sampled four-phonon processes, after a fit of force constants to given forces (5 atoms, 2,805 three-phonon q-points): 8.2 min on 16 vCPUs (AMD EPYC).", "Together these used 8.0 vCPU-hours."]}}